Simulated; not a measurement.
{"fragment": "H2O", "formula": "H2O", "covered_by": "(MeCp)*, 3 in the cell, or 1.9 a nm²", "abbreviations": {"MeCp": "methylcyclopentadienyl, C6H7"}, "face": "Ru(0001)", "about": "Part of a network of reactions for the thermal atomic layer deposition of Ru on itself. The slab was cut from the crystal at rev-vdW-DF2's lattice (a = 2.711, c = 4.276 Å), and is 6.4 Å thick, with its lowest 50% of atoms held. In rev-vdW-DF2's tests of this slab with Cl, CO and an adatom, a finer k-mesh than the energies' moved an energy of adsorption by up to 0.01 eV (0.5%), a wider cell (where the site was the same) by 0.01 eV (0.6%), and more held layers by 0.07 eV (3.3%), where the percentages are of those energies' mean size.", "method": "Plane-wave PAW DFT in our DFT code. rev-vdW-DF2 made the structures and vibrations, from starts that learned potentials proposed, and r²SCAN+rVV10, optB88-vdW and RPBE are single points on those structures. optB88-vdW is close kin to rev-vdW-DF2, so their agreement shows little. RPBE has no dispersion, so it binds large fragments too weakly, to the slab and to each other. A star marks what is adsorbed. Energies are electronic, with no zero-point energy unless they say so. PET-MAD ran with D3 dispersion. The slab is Ru100, with its lowest 50 atoms held, in a cell of 1.59 nm² by 22.5 Å, with a dipole correction. Its k-mesh is 2×2 shifted for structures and 3×3 shifted for energies, which are extrapolated from a Gaussian smearing of 0.2 eV. Each energy had a search for lower electronic states. rev-vdW-DF2's also tested for a magnet, and the other methods have spin only where it found one. In a bond or a structure the slab's atoms are marked (s) and the layer's (l), and z is from the slab's highest atom under the layer alone. Atoms count as bonded within 1.22 times the sum of their covalent radii plus 0.1 Å, and hollows of different stacking aren't told apart. Wavenumbers are with the slab held still, so by the reduced mass the stretch of a bond to one of its atoms is too low, by up to about half where that atom is much the lighter. The layer is held still too, so the stretch of a heavy atom's bond to one of its light atoms can be several times too low. The layer's copies are spectators, and whatever the equation names is added to them. Every structure has that same count, which stay whole on the slab but are arranged anew, and its energy is taken against the layer alone, as its own search arranged it, which needn't be the lowest way. What is added can squeeze the spectators into the rest of a small cell, which can cost more than on a wide face at this coverage. Only a metal atom that is added, bare or in a complex, may bond to spectators, and not if one of its ligands is their like. Any other bond to one counts as another species, and so as another step. Whether such a layer would form, or last at a process's temperature, isn't tested here.", "the_layer_alone_in_rev-vdW-DF2": {"copies_by_their_bonds": {"C to 1 Ru (×5)": 2, "C to 1 Ru (×4); C to 2 Ru": 1}}, "known_errors": ["Against 9 binding energies of H, O and small molecules on Ru, Rh and Ir, derived from measurements, the mean absolute error was 0.33 eV (29% of the mean size) in rev-vdW-DF2, 0.49 (43%) in r²SCAN+rVV10, 0.33 (29%) in optB88-vdW and 0.29 (25%) in RPBE. In rev-vdW-DF2, all of them were too strong. RPBE's error is mostly that of NH₃ and two alkanes, which it binds too weakly or not at all. In rev-vdW-DF2, 7 differences between them of over 0.2 eV (0.61 on average) were 25% off, and 100% had the right sign. So rev-vdW-DF2 missed our pass mark (0.2 eV and 25%, with differences under 50% off and 85% right in sign). Trends between faces are barely tested. No measured case had a halogen, a precursor or a large ligand, or was on Mo or a compound.", "That check is of clean faces. Among spectators only two values were checked, water's binding among O on Ru and CO's barrier to burning among O on Rh (with 0.44 of a layer, against the measured 0.5), and the mean absolute error was 0.18 eV (20% of the mean size) in rev-vdW-DF2, 0.33 (37%) in r²SCAN+rVV10, 0.18 (21%) in optB88-vdW and 0.27 (30%) in RPBE. These are too few for a pass.", "A lower arrangement may exist. A fragment that is no step's reactant has seldom had such a start.", "Of 161 random states and tops on covered faces, a search twice as long from another seed found one lower by over 0.1 eV for 29 (18%), by 1.12 eV at most, and only a higher one for 25. It found one for 1 of the 2 that had none.", "In 14 random cases with no spin in the narrower cells, VASP's r²SCAN+rVV10 gave the saddles' heights over their two ends within 0.008 eV of this program's on average (1.0% of their mean size), and 0.04 eV at worst."], "search": "The learned potential PET-MAD relaxed 69 starts, and then 32 changes to the lowest. Another learned potential relaxed the lowest again. DFT relaxed 4 of the proposed structures.", "reaction": "H2O(g) → H2O*", "its_energy_eV": {"covered": {"rev-vdW-DF2": -0.53, "r²SCAN+rVV10": -0.65, "optB88-vdW": -0.54, "RPBE": -0.05, "range": "0.60 eV, 136% of their mean size (0.12 eV without RPBE)", "signs": "agree"}, "clean": {"rev-vdW-DF2": -0.61, "r²SCAN+rVV10": -0.74, "optB88-vdW": -0.61, "RPBE": -0.17}}, "rise_from_the_clean_face_eV": {"rev-vdW-DF2": 0.08, "r²SCAN+rVV10": 0.09, "optB88-vdW": 0.07, "RPBE": 0.13, "range": "0.06 eV, of values near zero (0.02 eV without RPBE)", "signs": "agree"}, "in_rev-vdW-DF2": {"bonded": "O to 1 Ru", "bonded_on_the_clean_face": "O to 1 Ru", "bonds_to_the_slab_Å": {"O1–Ru(s)": [2.36]}, "own_bonds_Å": {"O1–H2": 0.98, "O1–H3": 0.98}, "bader_charge_e": -0.02, "bader_charges_e": {"O1": -1.11, "H2": 0.55, "H3": 0.54}, "work_function_eV": {"the_layer_alone": 3.84, "with_it": 3.77}, "wavenumbers_cm-1": "100 121 195 197 473 546 1538 3423 3490", "to_the_nearest_spectators_Å": ["O1–H(l) 2.72", "O1–H(l) 3.52", "H3–H(l) 3.77"], "structure_Å": "O1 0.00 0.00 2.27; H2 0.98 -0.03 2.28; H3 -0.25 -0.95 2.25; Ru(s) -0.12 0.12 -0.09; H(l) 0.29 2.70 2.27; H(l) -3.51 -0.34 2.30; H(l) -2.36 -4.07 2.55"}, "notes": ["Some of the clean face's values are from a cell of another width."], "run_times": ["a search for a fragment's layers with the learned potential PET-MAD (217 atoms): 6,153 s on 16 vCPUs (AMD EPYC).", "anneals by molecular dynamics, and relaxations with a learned potential, and not DFT (139 atoms): 61 s on one shared H100.", "relaxations with a learned potential, and not DFT, 2 runs (139 to 142 atoms): 2 s each on one shared H100.", "rev-vdW-DF2 relaxation of a slab in our DFT code, 8 runs (139 to 142 atoms): 289 to 1,377 s each on 16 vCPUs (AMD EPYC, Intel Xeon).", "rev-vdW-DF2 single point on a slab in our DFT code, with a search for lower electronic states, 4 runs (139 to 142 atoms): 71 to 1,580 s each on 16 vCPUs (AMD EPYC, Intel Xeon).", "a search for a fragment's poses with the learned potential PET-MAD (103 atoms): 114 s on 16 vCPUs (AMD EPYC).", "a search for a fragment's poses among spectators with the learned potential PET-MAD (142 atoms): 430 s on 16 vCPUs (Intel Xeon).", "r²SCAN+rVV10 single point on a slab in our DFT code, with a search for lower electronic states, 2 runs (139 to 142 atoms): 377 to 723 s each on 16 vCPUs (AMD EPYC, Intel Xeon).", "optB88-vdW single point on a slab in our DFT code, with a search for lower electronic states, 2 runs (139 to 142 atoms): 123 to 137 s each on 16 vCPUs (AMD EPYC, Intel Xeon).", "RPBE single point on a slab in our DFT code, with a search for lower electronic states, 2 runs (139 to 142 atoms): 64 to 271 s each on 16 vCPUs (AMD EPYC, Intel Xeon).", "rev-vdW-DF2 force constants of an adsorbate by finite differences in our DFT code (142 atoms): 510 s on 16 vCPUs (AMD EPYC)."]}